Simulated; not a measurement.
{"reaction": "[Ca(OtBu)2]2 → 2 Ca(OtBu)2", "what": "Splitting the dimer of bis(tert-butoxo)calcium, in the gas", "ligands": {"OtBu": "tert-butoxo"}, "about": "Each species is calculated as one uncharged molecule in vacuum, in its lowest form found, whatever its form in a real solid, liquid or vapour. Molecules are chosen to fill series, and some have never been made.", "series": ["Splitting the dimer of M(OtBu)2, in the gas", "Splitting the dimer of CaZ2, in the gas"], "method": {"program": "The DFT code, in Gaussian basis sets, with all electrons and scalar relativity (X2C).", "structures": "Shapes, conformers and spins were searched with the learned potential OrbMol-v2. The lowest few of each spin were then relaxed in PBE0-D3(BJ), which also gave the harmonic vibrations. That used x2c-TZVPPall on C and H, and the energies' basis on other atoms.", "energies": "Single points on those structures, each with a search for lower electronic states, in x2c-TZVPPall (quadruple zeta from K on) with added diffuse functions, and with no counterpoise correction. Open shells are unrestricted, and so is a singlet where that lowers it. Each species has the spin that is lowest in ωB97M-V, which is the main method. ωB97M(2) is a double hybrid.", "thermal_terms": "An ideal gas at 1 bar, of rigid rotors with PBE0-D3(BJ)'s unscaled harmonic vibrations. The entropy of modes under about 100 cm⁻¹ is damped by Grimme's formula. Only one conformer counts, so entropies and free energies of floppy molecules are rough. All the methods share these terms, and the spin–orbit shift.", "charges_and_bond_orders": "Intrinsic charges and spin populations come from the DFT code's own form of intrinsic atomic orbitals, and bond orders are Wiberg–Mayer indices in similar orbitals.", "spin_orbit_coupling": "Only degenerate radicals' first-order lowering is counted, from their PBE0 orbitals, or for a free atom from the DFT code's built-in PBE atom."}, "check_against_measurements": "This reaction counts as unchecked, as the check had too few cases like it. On 20 measured enthalpies of splitting dimers (halides of Li, Na, K, Al, Ga, In, Sn and Fe, and Al2Me6), ωB97M-V is off by a mean of 5 kJ/mol (3.1%), and passes the marks that were set beforehand.", "check_of_the_search": "Of 139 random reactions that were searched again, with 2.5 times the effort and other random starts, 0 of 263 species and 2 of 32 saddles came out over 4 kJ/mol lower. The largest fall in a barrier was 41 kJ/mol (13%). The reaction enthalpies moved by a mean of 0.1 kJ/mol (0.04%). That leaves out 1 whose repeat hadn't ended.", "products_less_reactants": {"enthalpy_at_298_K_kJ_per_mol": {"ωB97M-V": 260.8, "PBE0-D3(BJ)": 259.2, "r²SCAN-D4": 263.0, "ωB97M(2)": 260.0}, "agreement": "The 4 values agree on its sign. They span 4 kJ/mol, or 1% of ωB97M-V's.", "its_parts_kJ_per_mol": {"ωB97M-V electronic energy": 264.2, "spin–orbit shift": 0.0, "PBE0-D3(BJ) zero-point energy": -3.7, "heating to 298 K": 0.4}, "PBE0-D3(BJ)_entropy_at_298_K_J_per_mol_K": 239, "ωB97M-V_Gibbs_energy_at_1_bar_kJ_per_mol": {"298 K": 189, "500 K": 139, "700 K": 89}, "D3(BJ)_dispersion's_part_of_PBE0's_value_kJ_per_mol": 50.4}, "ceilings_on_the_rate": {"method": "A rough ceiling, as no path was searched: the equilibrium constant, times the rate at which the two products would rejoin if every collision of hard spheres 5 Å across did so, and at most kT/h. A barrier to rejoining, a change of spin or the need to line up makes the real rate lower, perhaps by powers of ten. It's the forward rate alone, in the high-pressure limit, so a small molecule at a reactor's pressure can be far slower, and a surface far faster. The rates aren't checked against measurements, and an error of 10 kJ/mol changes one 8-fold at 300 °C. The methods share their entropies, whose error can be tenfold too, and isn't in the spread.", "200 °C": {"log10_of_the_rate_per_s": {"ωB97M-V": -6.8, "PBE0-D3(BJ)": -6.6, "r²SCAN-D4": -7.0, "ωB97M(2)": -6.7}, "spread_across_methods_in_powers_of_ten": 0.4, "in_ωB97M-V": {"set_by": "the products' parting", "ΔH_kJ_per_mol": 258, "log10_of_the_prefactor_of_exp(−ΔH/RT)_per_s": 21.7}}, "300 °C": {"log10_of_the_rate_per_s": {"ωB97M-V": -1.7, "PBE0-D3(BJ)": -1.6, "r²SCAN-D4": -1.9, "ωB97M(2)": -1.7}, "spread_across_methods_in_powers_of_ten": 0.3, "in_ωB97M-V": {"set_by": "the products' parting", "ΔH_kJ_per_mol": 257, "log10_of_the_prefactor_of_exp(−ΔH/RT)_per_s": 21.7}}, "400 °C": {"log10_of_the_rate_per_s": {"ωB97M-V": 1.8, "PBE0-D3(BJ)": 1.9, "r²SCAN-D4": 1.6, "ωB97M(2)": 1.9}, "spread_across_methods_in_powers_of_ten": 0.3, "in_ωB97M-V": {"set_by": "the products' parting", "ΔH_kJ_per_mol": 255, "log10_of_the_prefactor_of_exp(−ΔH/RT)_per_s": 21.6}}}, "species": [{"species": "[Ca(OtBu)2]2", "name": "bis(tert-butoxo)calcium dimer", "formula": "C16H36Ca2O4", "spin": "singlet", "starts_relaxed": {"by the learned potential": 88, "by DFT, until clearly higher": 3}, "in_PBE0-D3(BJ)": {"bonds_to_the_centre": [{"ligand": "OtBu", "count": 3, "binds": "bridging", "distances_Å": {"Ca–O": [2.154, 2.341]}, "sum_of_those_bonds'_orders": 0.4, "ligand's_intrinsic_charge_e": -0.89}, {"ligand": "OtBu", "count": 1, "distances_Å": {"Ca–O": 2.04}, "bond_order": 0.33, "relaxed_force_constant_N_per_m": 210, "ligand's_intrinsic_charge_e": -0.93}], "angles_degrees": {"O–Ca–O": [77, 134]}, "distance_between_the_centres_Å": 2.986, "bond_order_between_the_centres": 0.0, "centre's_charge_e": {"intrinsic": 1.8, "Bader": 1.61}, "dipole_moment_D": 8.7, "highest_filled_level_eV": -5.8, "orbital_gap_eV": 4.43, "zero_point_energy_kJ_per_mol": 1312.1, "entropy_at_298_K_J_per_mol_K": 818, "strongest_harmonic_infrared_bands_[cm⁻¹,km/mol]": [[998, 348], [1055, 163], [1233, 395], [1260, 190], [3116, 497]], "atoms_Å": "Ca 0.000 0.000 0.000; C -0.526 -3.142 -0.742; C -1.860 -2.519 -1.153; C -2.072 -2.739 -2.655; C -2.999 -3.163 -0.372; O -1.837 -1.146 -0.891; H -0.344 -2.976 0.324; H -0.503 -4.220 -0.916; H 0.290 -2.692 -1.315; H -1.241 -2.300 -3.219; H -3.020 -2.284 -2.969; H -2.122 -3.796 -2.925; H -3.952 -2.712 -0.659; H -3.058 -4.240 -0.546; H -2.854 -2.991 0.696; C 0.651 1.846 -3.876; C 1.352 0.873 -2.922; C 2.323 -0.005 -3.703; C 2.106 1.673 -1.860; O 0.391 0.065 -2.307; H -0.030 2.497 -3.315; H 0.092 1.286 -4.637; H 1.350 2.495 -4.408; H 3.096 0.584 -4.203; H 2.809 -0.708 -3.024; H 1.783 -0.583 -4.456; H 2.879 2.310 -2.295; H 2.596 0.995 -1.155; H 1.412 2.314 -1.310; Ca -1.736 0.391 -2.398; C -2.161 3.799 0.158; C -2.415 2.301 0.036; C -3.768 2.060 -0.642; C -2.431 1.659 1.423; O -1.405 1.722 -0.737; H -2.928 4.298 0.757; H -2.140 4.257 -0.833; H -1.190 3.969 0.628; H -3.767 2.503 -1.646; H -4.601 2.507 -0.097; H -3.966 0.983 -0.709; H -2.631 0.586 1.337; H -3.198 2.091 2.070; H -1.465 1.801 1.917; C 1.715 0.643 3.768; C 1.998 -0.451 2.736; C 1.716 -1.820 3.360; C 3.468 -0.381 2.316; O 1.192 -0.269 1.634; H 2.333 0.538 4.664; H 0.665 0.604 4.066; H 1.908 1.623 3.326; H 1.908 -2.606 2.625; H 2.335 -2.011 4.240; H 0.666 -1.880 3.655; H 3.675 0.591 1.862; H 4.149 -0.521 3.160; H 3.675 -1.155 1.572"}}, {"species": "Ca(OtBu)2", "name": "bis(tert-butoxo)calcium", "formula": "C8H18CaO2", "spin": "singlet", "starts_relaxed": {"by the learned potential": 32, "by DFT, until clearly higher": 2}, "in_PBE0-D3(BJ)": {"bonds_to_the_centre": [{"ligand": "OtBu", "count": 2, "distances_Å": {"Ca–O": 2.024}, "bond_order": 0.35, "relaxed_force_constant_N_per_m": 235, "ligand's_intrinsic_charge_e": -0.95}], "angles_degrees": {"O–Ca–O": [167]}, "centre's_charge_e": {"intrinsic": 1.9, "Bader": 1.63}, "dipole_moment_D": 1.17, "highest_filled_level_eV": -6.58, "orbital_gap_eV": 5.26, "zero_point_energy_kJ_per_mol": 654.2, "entropy_at_298_K_J_per_mol_K": 529, "strongest_harmonic_infrared_bands_[cm⁻¹,km/mol]": [[535, 203], [1048, 455], [1246, 525], [3033, 153], [3119, 441]], "atoms_Å": "Ca 0.000 0.000 0.000; C 4.073 -0.639 -0.533; C 3.134 -1.244 0.510; C 3.143 -2.767 0.383; C 3.602 -0.846 1.909; O 1.846 -0.771 0.302; H 4.065 0.450 -0.454; H 5.102 -0.986 -0.407; H 3.739 -0.912 -1.537; H 2.801 -3.059 -0.613; H 4.141 -3.184 0.540; H 2.467 -3.206 1.120; H 2.930 -1.268 2.660; H 3.589 0.241 2.010; H 4.615 -1.199 2.117; C -2.826 2.956 0.745; C -2.719 2.007 -0.448; C -2.527 2.818 -1.729; C -3.999 1.178 -0.556; O -1.635 1.161 -0.271; H -2.954 2.383 1.666; H -1.910 3.546 0.834; H -3.670 3.643 0.647; H -1.610 3.407 -1.663; H -3.362 3.501 -1.910; H -2.442 2.146 -2.586; H -3.926 0.491 -1.402; H -4.882 1.806 -0.698; H -4.138 0.589 0.353"}}], "notes_on_the_results": {"remarks": ["The dimer is bridged by 3 OtBu."]}, "run_times": ["search over shapes, conformers and spins, with the learned potential OrbMol-v2, 2 runs (29 to 58 atoms): 133 to 1,497 s each on 4 vCPUs (AMD EPYC).", "PBE0-D3(BJ) relaxations and vibrations, in the DFT code (58 atoms): 1,301 s on 32 vCPUs (AMD EPYC).", "single points in four functionals, with PBE0's charges and bond orders, in the DFT code (58 atoms): 389 s on 32 vCPUs (AMD EPYC).", "PBE0-D3(BJ) relaxations and vibrations, in the DFT code (29 atoms): 176 s on 16 vCPUs (AMD EPYC).", "single points in four functionals, with PBE0's charges and bond orders, in the DFT code (29 atoms): 155 s on 16 vCPUs (AMD EPYC)."]}